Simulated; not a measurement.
{"formula": "KGe", "space_group": "I4_1/acd", "property": "elastic stiffness", "method": {"name": "r²SCAN, from the stresses under strains of about 1% with the atoms relaxed, at 0 K", "program": "dft", "known_error": "In our tests of r²SCAN on semiconductors and insulators without moments, the bulk modulus was typically 6% from the measured one (167 crystals), and the shear modulus 4%, mostly too high (57)."}, "notes": ["The constants are the independent ones, in Voigt's notation, with x along a and y in the plane of a and b.", "The first three moduli are a polycrystal's, as Hill's means of Reuss's and Voigt's bounds, and they give the sound speeds and the Debye temperature. The hydrostatic bulk modulus is a single crystal's, in the limit of zero pressure. The minimum conductivity is Cahill's estimate of what vibrations alone would carry in the same solid fully disordered, at high temperature, and isn't the crystal's.", "An elastically stable crystal can still have unstable vibrations.", "The remaining notes are on the crystal's structure and ground state.", "A real form can lie above another if it is made at high pressure or temperature. DFT can also misrank two forms, as r²SCAN puts rutile above anatase, and hcp Co above bcc.", "The gap in r²SCAN is typically 20 to 30% too narrow, by our tests."], "caution": "The crystal's structure or ground state is in some doubt; see the notes after the results.", "values": {"bulk_modulus_GPa": 17.7, "shear_modulus_GPa": 11.0, "young_modulus_GPa": 27.3, "poisson_ratio": 0.24, "elastically_stable": true, "elastic_constants_GPa": {"C11": 29.7, "C12": 10.7, "C13": 11.3, "C33": 33.7, "C44": 11.8, "C66": 11.6}, "density_g_per_cm3": 2.97, "hydrostatic_bulk_modulus_GPa": 17.6, "bulk_modulus_bounds_GPa": [17.6, 17.7], "shear_modulus_bounds_GPa": [11.0, 11.0], "universal_anisotropy_index": 0.03, "bulk_over_shear_modulus": 1.61, "young_moduli_along_x_y_z_GPa": [24.1, 24.1, 27.4], "linear_compressibilities_along_x_y_z_per_TPa": [20.3, 20.3, 16.1], "longitudinal_sound_speed_km_per_s": 3.3, "transverse_sound_speed_km_per_s": 1.93, "mean_sound_speed_km_per_s": 2.14, "debye_temperature_K": 202, "minimum_lattice_thermal_conductivity_W_per_m_K": 0.4}, "measured": ["Measured on KGe (cubic, P-43n): density 2.78 g/cm³.", "Measured on KGe (cubic, P-43n): density 2.85 g/cm³ (X-ray density)."], "structure": {"origin_choice": 2, "cell": {"a": 10.717, "c": 17.425}, "sites": [["K", "16e", 0.1404, 0, 0.25], ["K", "16f", 0.1222, 0.3722, 0.125], ["Ge", "32g", 0.0627, 0.1474, 0.4268]], "relaxed_in": "r²SCAN", "starting_structure": "a calculated one from the Materials Project"}, "ground_state": {"method": "r²SCAN", "program": "dft", "energy_above_hull_meV_per_atom": 10, "magnetic_order": "none"}, "notes_on_the_results": {"notes": ["The remaining notes are on the crystal's structure and ground state.", "The crystal lies 10 meV per atom above another structure of this formula, a measured one (COD 8102917) in space group P-43n."]}, "run_times": {"this_property": ["r²SCAN relaxation in a fixed cell for the elastic constants, 3 runs (32 atoms, 3×3×3 k-mesh, 4 steps): 4 to 5 s each on one H100 GPU, summing to 12 s.", "r²SCAN relaxation in a fixed cell for the elastic constants (32 atoms, 3×3×3 k-mesh, 4 steps): 24 s on 16 vCPUs (AMD EPYC).", "r²SCAN relaxation in a fixed cell for the elastic constants (32 atoms, 3×3×3 k-mesh, 3 steps): 46 s on 4 vCPUs (Intel Xeon 6975P-C).", "Together these used 9.5 vCPU-minutes and 12 s of an H100."]}}